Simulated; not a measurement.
{"formula": "La2MgO4", "space_group": "I4/mmm", "property": "phonon spectrum", "method": {"name": "harmonic phonons by finite displacements in r²SCAN", "program": "Our DFT code for the forces and phonopy 4.13 for the interpolation, with our own scripts for the force constants and sums", "known_error": "In our tests of r²SCAN, 11 of 136 crystals with a measured structure had an imaginary mode, and in 7 crystals whose lowest mode was at 20i to 73i cm⁻¹, VASP's lay within 9 cm⁻¹ of it."}, "notes": ["The force constants are from frozen waves at 10 distinct wavevectors, on a superlattice that is at least 11 Å across.", "The LO–TO splitting is from Born charges and ε∞ found by perturbation theory in our DFT code with r²SCAN.", "The optical frequencies at Γ are without the shift of the longitudinal modes.", "The zone's boundary is listed only where a wave doubles the cell.", "The dispersion's lines are in the reciprocal axes of the conventional cell, and run from Γ up to the wave that doubles the primitive cell. A point with * is interpolated, which is least sure for the lowest branches, and can make a real mode imaginary. At ζ = 0 the longitudinal modes have their shift for that direction.", "A negative frequency is an imaginary one.", "Wavevectors q are in the reciprocal axes of the conventional cell.", "The remaining notes are on the crystal's structure and ground state.", "The gap in r²SCAN is typically 20 to 30% too narrow, by our tests."], "caution": "Some of these results are doubtful; see the notes after them.", "structure": {"cell": {"a": 3.892, "c": 12.539}, "sites": [["La", "4e", 0, 0, 0.363], ["Mg", "2a", 0, 0, 0], ["O", "4c", 0, 0.5, 0], ["O", "4e", 0, 0, 0.1773]], "relaxed_in": "r²SCAN", "starting_structure": "a calculated one from the Alexandria database"}, "values": {"has_imaginary_modes": true, "most_imaginary_frequency_cm-1": -110, "most_imaginary_at": "q = (1/2, 1/2, 0)", "highest_frequency_cm-1": 743, "optical_frequencies_at_gamma_cm-1": [70, 70, 102, 102, 207, 234, 234, 236, 240, 244, 244, 246, 403, 403, 435, 548, 715, 715], "highest_longitudinal_frequency_at_gamma_cm-1": 743, "frequencies_at_zone_boundary_cm-1": {"q = (1/2, 1/2, 0)": [-110, 62, 66, 94, 124, 125, 126, 165, 190, 208, 252, 298, 321, 347, 382, 434, 514, 515, 524, 549, 710], "q = (1/2, 0, 1/2)": [23, 73, 83, 92, 123, 153, 181, 200, 216, 220, 243, 308, 347, 350, 369, 391, 458, 460, 568, 660, 712], "q = (0, 0, 1)": [57, 57, 72, 72, 150, 150, 157, 157, 158, 169, 222, 236, 273, 273, 402, 402, 424, 537, 593, 715, 715]}, "dispersion_cm-1": {"(ζ, 0, 0)": {"ζ = 0": [0, 0, 0, 70, 70, 102, 207, 212, 234, 234, 236, 240, 244, 246, 306, 403, 435, 515, 548, 715, 743], "ζ = 1/4*": [59, 69, 72, 75, 121, 125, 144, 191, 220, 238, 258, 261, 280, 323, 367, 391, 412, 524, 528, 713, 714], "ζ = 1/2": [-9, 75, 81, 86, 150, 157, 167, 180, 216, 221, 276, 289, 346, 352, 359, 402, 444, 472, 567, 660, 712], "ζ = 7/12*": [-34, 75, 82, 83, 139, 163, 168, 187, 207, 218, 278, 285, 333, 341, 365, 428, 456, 456, 552, 672, 712], "ζ = 3/4*": [48, 71, 74, 77, 112, 149, 174, 177, 177, 223, 246, 269, 298, 303, 390, 434, 443, 482, 544, 708, 713], "ζ = 1": [57, 57, 72, 72, 150, 150, 157, 157, 158, 169, 222, 236, 273, 273, 402, 402, 424, 537, 593, 715, 715]}, "(ζ, ζ, 0)": {"ζ = 0": [0, 0, 0, 70, 70, 102, 207, 212, 234, 234, 236, 240, 244, 246, 306, 403, 435, 515, 548, 715, 743], "ζ = 1/8*": [53, 57, 71, 74, 79, 107, 169, 202, 207, 249, 251, 257, 268, 282, 328, 407, 423, 521, 535, 699, 741], "ζ = 1/4": [69, 75, 85, 96, 110, 121, 139, 183, 193, 236, 260, 291, 295, 318, 390, 404, 428, 500, 533, 655, 734], "ζ = 3/8*": [-54, 67, 67, 104, 115, 120, 169, 174, 178, 202, 257, 301, 309, 340, 387, 457, 468, 472, 538, 596, 719], "ζ = 1/2": [-110, 62, 66, 94, 124, 125, 126, 165, 190, 208, 252, 298, 321, 347, 382, 434, 514, 515, 524, 549, 710]}, "(0, 0, ζ)": {"ζ = 0": [0, 0, 0, 70, 70, 102, 102, 231, 234, 234, 236, 240, 244, 244, 403, 403, 435, 530, 595, 715, 715], "ζ = 1/4*": [23, 23, 44, 70, 70, 106, 106, 220, 220, 229, 231, 240, 255, 255, 403, 403, 433, 531, 594, 715, 715], "ζ = 1/2": [42, 42, 70, 70, 87, 116, 116, 199, 199, 217, 226, 238, 265, 265, 403, 403, 430, 533, 594, 715, 715], "ζ = 3/4*": [54, 54, 72, 72, 127, 132, 132, 177, 177, 194, 223, 237, 271, 271, 403, 403, 426, 536, 593, 715, 715], "ζ = 1": [57, 57, 72, 72, 150, 150, 157, 157, 158, 169, 222, 236, 273, 273, 402, 402, 424, 537, 593, 715, 715]}}, "density_of_states": {"bin_width_cm-1": 40, "percent_of_modes": [1, 8, 11, 9, 8, 7, 9, 6, 4, 5, 8, 4, 3, 4, 1, 1, 2, 3, 3], "percent_imaginary": 2.1}, "mean_frequency_cm-1": null, "zero_point_energy_meV_per_atom": null, "vibrational_entropy_J_per_K_mol_atoms": null, "isochoric_heat_capacity_J_per_K_mol_atoms": null}, "ground_state": {"method": "r²SCAN", "program": "our DFT code", "energy_above_hull_meV_per_atom": 42, "magnetic_order": "none"}, "repeats": [{"of": "harmonic phonons", "report": ["Where the record gives no value, any figure that this repeat has for it isn't a value either.", "VASP repeated the harmonic phonons with r²SCAN, on our DFT code's structure, at all its wavevectors. The Born charges and ε∞ are our DFT code's.", "Stability of the harmonic phonons in r²SCAN: there are imaginary modes at 4 of the 10 wavevectors that were calculated. The lowest mode is 111i cm⁻¹ at q = (1/2, 1/2, 0). It has 88% of its kinetic energy on O and 12% on La. O moves furthest. So the crystal would distort at 0 K, unless zero-point motion prevents it. Heat can make such a structure stable, which harmonic phonons can't show. Here q is in the reciprocal axes of the conventional cell.", "At Γ the optical modes are at 68 (×2), 101 (×2), 205, 234 (×2), 236, 239, 243 (×2), 243, 404 (×2), 433, 548 and 721 (×2) cm⁻¹. That is without the field of a longitudinal wave, with which the highest is 749 cm⁻¹. No mode elsewhere is higher.", "On the zone's boundary, where a wave doubles the cell, the lowest mode at each point is 111i cm⁻¹ at q = (1/2, 1/2, 0), 9 cm⁻¹ at q = (1/2, 0, 1/2) and 57 cm⁻¹ at q = (0, 0, 1).", "The following don't count as values, since they need every mode to be real. With every imaginary mode, which is 2.3% of all, taken as a real one of the same size, the sums over the zone give a mean frequency of 292 cm⁻¹, a zero-point energy of 54.3 meV per atom, and at 298 K an entropy of 25.5 and a heat capacity of 20.5 J/(K·mol of atoms).", "For this check both codes moved the atoms by about 0.025 Å, and not the first run's 0.003, so our test by energy that the electrons kept their state is looser. VASP's energy at rest isn't tested, since the codes' energies can't be compared.", "VASP repeated the forces on our DFT code's structure. VASP finds a mode of 111i cm⁻¹ at q = (1/2, 1/2, 0), so it gives no value that needs every mode to be real."], "run_times": {"this_calculation": ["Our DFT code, r²SCAN single point, 16 runs: from 11 s (7 atoms, 256 k-points) to 23 s (14 atoms, 128 k-points) on 4 vCPUs (AMD EPYC), summing to 4.7 min.", "Our DFT code, r²SCAN single point, 32 runs: from 9 s (14 atoms, 128 k-points) to 34 s (28 atoms, 64 k-points) on 16 vCPUs, summing to 11 min.", "phonopy, phonon spectrum and thermal properties from given force constants (7 atoms): 3 s on 4 vCPUs (AMD EPYC)."]}}], "notes_on_the_results": {"notes": ["There are imaginary modes at 4 of the 10 wavevectors that were calculated. The lowest calculated mode is 110i cm⁻¹ at q = (1/2, 1/2, 0). It has 88% of its kinetic energy on O and 12% on La. O moves furthest. So the crystal would distort at 0 K, unless zero-point motion prevents it. Heat can make such a structure stable, which harmonic phonons can't show.", "The sums over the modes don't count as values, since they need every mode to be real. With every imaginary mode, which is 2.1% of all, taken as a real one of the same size, the sums over the zone give a mean frequency of 292 cm⁻¹, a zero-point energy of 54.3 meV per atom, and at 298 K an entropy of 25.4 and a heat capacity of 20.5 J/(K·mol of atoms).", "The remaining notes are on the crystal's structure and ground state.", "Another structure of this formula, one from the Materials Project in space group Cmce, lies 7 meV per atom below the crystal."]}, "run_times": {"this_property": ["Our DFT code, r²SCAN single point, 17 runs: from 11 s (7 atoms, 256 k-points) to 53 s (14 atoms, 128 k-points) on 4 vCPUs (AMD EPYC), summing to 10 min.", "Our DFT code, r²SCAN single point, 32 runs: from 13 s (14 atoms, 128 k-points) to 44 s (28 atoms, 64 k-points) on 16 vCPUs, summing to 13 min.", "Our DFT code, r²SCAN DFPT permittivity and Born charges with their ground state (7 atoms, 147 k-points, further k-points of its own for the field's response): 14 s on 4 vCPUs (AMD EPYC).", "phonopy, phonon spectrum and thermal properties from given force constants (7 atoms): 2 s on 4 vCPUs (Intel Xeon).", "phonopy, phonon density of states from given force constants (7 atoms): 2 s on 4 vCPUs (Intel Xeon).", "phonopy, phonon dispersion from given force constants (7 atoms): 2 s on 4 vCPUs (Intel Xeon).", "Together these used 4.2 vCPU-hours."]}}